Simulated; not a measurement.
{"formula": "Ta3AsP6O24", "space_group": "R3", "property": "Pockels effect", "method": {"name": "r²SCAN perturbation theory for χ⁽²⁾, the Raman tensors, the Born charges and the vibrations at Γ, in a clamped cell at 0 K and at low optical frequency", "program": "The DFT code, with our own scripts for combining those by Veithen, Gonze and Ghosez's formula", "known_error": "In our tests on ten bulk crystals with gaps over 1.5 eV in r²SCAN, a main entry was typically 16% from the measured one and 0.6 to 1.3 times it, but three or four times off against films of AlN and GaN, and other entries were rougher."}, "notes": ["r is in Voigt's notation, with x along a and z along c. Symmetry gives the entries that aren't listed, and all change sign in the inverted crystal.", "Each largest value is over all polarisations of the light and directions of the field. The field's sense, which isn't given, is the one that makes r positive, and its parts' signs follow that.", "A field E changes the refractive index n by −n³rE/2.", "The values leave out spin–orbit coupling.", "The remaining notes are on the crystal's structure and ground state.", "In a wide-gap oxide of Ti, V, Nb, Ta, Mo or W, the gap in r²SCAN is typically 0 to 15% below the measured edge of absorption, by our tests."], "structure": {"cell": {"a": 8.644, "c": 22.398}, "sites": [["Ta", "3a", 0, 0, 0], ["Ta", "3a", 0, 0, 0.215], ["Ta", "3a", 0, 0, 0.4963], ["As", "3a", 0, 0, 0.7104], ["P", "9b", 0.008, 0.2812, 0.1056], ["P", "9b", 0.0532, 0.668, 0.2733], ["O", "9b", 0.0184, 0.1892, 0.1631], ["O", "9b", 0.0213, 0.8257, 0.5492], ["O", "9b", 0.0661, 0.2069, 0.0525], ["O", "9b", 0.0772, 0.2365, 0.7647], ["O", "9b", 0.1468, 0.6751, 0.9289], ["O", "9b", 0.1563, 0.4787, 0.1129], ["O", "9b", 0.1839, 0.735, 0.3245], ["O", "9b", 0.1796, 0.7286, 0.6195]], "relaxed_in": "r²SCAN", "starting_structure": "a guess, made by putting other elements into another crystal's structure, and relaxing or resizing it with learned potentials"}, "values": {"largest_r_pm_per_V": 7.69, "largest_n3r_pm_per_V": 44.6, "largest_n3r_over_the_permittivity_along_the_field_pm_per_V": 2.61, "of_the_largest_r": {"light_polarised": "at θ = 44° from z and φ = −17° from x", "field": "at θ = 45° from z and φ = 14° from x", "electrons_part_pm_per_V": -0.02, "ions_part_pm_per_V": 7.71, "clamped_permittivity_along_the_field": 17.3, "vibrations_that_give_most": [{"frequency_cm-1": 60, "part_pm_per_V": 2.82, "kinetic_energy": "65% on O, 14% on As and 12% on Ta"}, {"frequency_cm-1": 58, "part_pm_per_V": 2.36, "kinetic_energy": "75% on O and 14% on As"}]}, "of_the_largest_n3r_over_the_permittivity": {"light_polarised": "at θ = 41° from z and φ = −17° from x", "field": "at θ = 34° from z and φ = 14° from x", "refractive_index": 1.795, "r_pm_per_V": 7.59, "electrons_part_pm_per_V": 0.09, "ions_part_pm_per_V": 7.51, "clamped_permittivity_along_the_field": 16.8, "vibrations_that_give_most": [{"frequency_cm-1": 60, "part_pm_per_V": 3.35, "kinetic_energy": "65% on O, 14% on As and 12% on Ta"}, {"frequency_cm-1": 58, "part_pm_per_V": 1.84, "kinetic_energy": "75% on O and 14% on As"}]}, "r_pm_per_V": {"r33": -6.9, "r13": -3.96, "r51": -3.5, "r11": -2.58, "r41": 2.08, "r22": -0.95}, "electrons_parts_pm_per_V": {"r33": -0.64, "r13": 0.2, "r51": 0.21, "r11": 0.06, "r41": 0.0, "r22": 0.35}, "ions_parts_pm_per_V": {"r33": -6.26, "r13": -4.16, "r51": -3.7, "r11": -2.64, "r41": 2.08, "r22": -1.3}, "refractive_indices_for_light_polarised": {"across c": 1.81, "along c": 1.783}}, "ground_state": {"method": "r²SCAN", "program": "dft", "energy_above_hull_meV_per_atom": 0, "magnetic_order": "none"}, "notes_on_the_results": {"notes": ["The electrons' response keeps r²SCAN's own gap, which is about 3.1 eV on its k-mesh, though a mesh can miss the band edges. The cell is clamped, as above its acoustic resonances, so the part that a piezoelectric strain adds is left out.", "An assumed error of 0.06 eV/Å² in the force constants could change the largest r by about 1.34 pm/V.", "The product n³r is largest for about the same light and field as r.", "An assumed error of 0.06 eV/Å² in the force constants could change the r in the largest n³r over the permittivity by about 1.30 pm/V."]}, "run_times": {"this_property": ["r²SCAN DFPT Raman tensors and χ⁽²⁾ with their ground state (34 atoms, 2×2×2 k-mesh, further k-points of its own for the field's response): 8.5 min on 16 vCPUs (Intel Xeon).", "r²SCAN DFPT Γ-point phonons, permittivity and Born charges with their ground state (34 atoms, 25 k-points, further k-points of its own for the field's response): 1.7 min on 16 vCPUs (Intel Xeon).", "Together these used 2.7 vCPU-hours."]}}